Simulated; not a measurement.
{"material": "amorphous Ge₄₁Te₅₉", "family": "selector and phase-change alloys", "design": {"base": "Ge", "second": "Te", "second_percent": 59, "third": null, "third_percent": 0, "fourth": null, "fourth_percent": 0}, "nominal_atomic_percent": {"Ge": 41.0, "Te": 59.0}, "method": "A learned potential (a NEP) cooled 6 melts of about 100 atoms (starting temperature 1200 K) at 0.7 to 6.3 K/ps, under 0.3 GPa, and another, PET-MAD, annealed them. r²SCAN+rVV10 then relaxed each glass's atoms and volume at 0 K. The melts were cooled under a load, which was chosen to bring six trial glasses near their measured densities. So fast a quench leaves more disorder than a real glass has, and the composition may really crystallise or unmix. VASP then calculated the cells in r²SCAN+rVV10 at one k-point, without spin. A cell counts as relaxed if no force is over 0.15 eV/Å. A learned potential proposes how the ions follow a strain or a field, and directions in which it slides are pinned. That can leave one cell's modulus a fifth too high. The moduli are Voigt's averages, an upper bound. Neighbours are counted within 0.4 Å of the sum of their covalent radii but not across four-membered rings, and their means are over the atoms. The mean bond length averages each kind of bond's median. The formation energy is from the elements' crystals and molecules, whose runs had their own cutoff and k-meshes, with no correction. The electrons' responses are plain r²SCAN's. The spectrum is of independent electrons on a finer mesh, with the empty bands raised by HSE06's shift. Tauc's line is fitted where α is 100,000 to 400,000 per cm. The index is at 1550 nm, from that spectrum alone. The index leaves out the defects' absorption, below the Tauc gap or under 0.25 eV in r²SCAN. A nearly gapless cell's index can be a fifth from the others'.", "check_against_measurements": {"summary": "Against measurements on chalcogenide films and glasses, this method's mean error, and its root-mean-square error in a change, were: density 3% low and 4% (32 cases, and 1 with no value); Young's modulus 14% low and 20% (32 cases); index 7% high and 11% (18 cases); dielectric constant κ 4% high and 24% (8 cases, and 2 with no value); Tauc gap 22% low and 29% (27 cases). Over amorphous materials of all sorts, they were 1% high and 2% for 50 bond lengths, and 1% high and 13% for 53 coordination numbers. Between like materials the Tauc gap did no better than predicting no change. There were too few cases to judge dielectric constant κ. No formation energy or thermal conductivity was compared.", "properties": {"density": {"bar": "met", "least_change_taken_as_resolved": "10%"}, "Young's modulus": {"bar": "missed, with an error in a change of 20%, against a bar of 13% and 44% for predicting no change", "least_change_taken_as_resolved": "22%"}, "refractive index": {"bar": "missed, with an error in a change of 11%, against a bar of 3.5% and 22% for predicting no change", "least_change_taken_as_resolved": "13%"}, "mean bond length": {"bar": "missed, with an error in a change of 2.7% among films, against a bar of 2% and 22% for predicting no change", "least_change_taken_as_resolved": "4%"}, "mean coordination number": {"bar": "missed, with an error in a change of 13% (15% among films), against a bar of 10% and 69% for predicting no change", "least_change_taken_as_resolved": "17%"}}, "failed": {"Tauc gap, between like materials": "an error in a change of 29%, against a bar of 9% and 24% for predicting no change"}}, "remarks": ["Tauc's line is fitted to the cells' mean r²SCAN spectrum of independent electrons, raised by that much, where α is 100,000 to 400,000 cm⁻¹."], "caution": "Some of these results are doubtful; see the notes after them.", "density_g_per_cm3": {"mean": 5.516, "standard_error": 0.056, "cells": 5}, "youngs_modulus_gpa": {"mean": 26.979, "standard_error": 0.973, "cells": 5}, "refractive_index": {"mean": 4.578, "standard_error": 0.143, "cells": 3}, "tauc_gap_ev": {"mean": 0.403, "standard_error": 0.031, "cells": 3}, "mean_coordination": {"mean": 2.84, "standard_error": 0.032, "cells": 5}, "mean_bond_length_angstrom": {"mean": 2.704, "standard_error": 0.02, "cells": 5}, "formation_energy_ev_per_atom": {"mean": 0.055, "standard_error": 0.003, "cells": 5}, "reuss_lower_bound_on_youngs_modulus_gpa": 24.538, "neighbours": {"Ge": {"Ge": {"number": 0.41, "median_distance_angstrom": 2.54}, "Te": {"number": 3.063, "median_distance_angstrom": 2.707}}, "Te": {"Ge": {"number": 2.129, "median_distance_angstrom": 2.707}, "Te": {"number": 0.271, "median_distance_angstrom": 2.829}}}, "spectrum": {"note": "Near and below the gap it includes the defect states that so fast a quench leaves.", "photon_energy_ev": [0.4, 0.9, 1.4, 1.9, 2.4, 2.9, 3.4], "epsilon_2": [2.116, 7.913, 12.32, 13.366, 14.281, 15.128, 15.341]}, "notes_on_the_results": {"remarks": ["4 of the 6 melts showed Bragg peaks at first, and ended amorphous only when cooled again, faster.", "1 of the 6 melts ended with crystallites or stacked layers, and is left out.", "Cell 2 gave no response to a field. Its ε∞ was very uneven or far too large, as a level in the gap can make it, and is left out.", "Cell 3 gave no response to a field. Its gap in r²SCAN is under 0.25 eV, which is too narrow for a finite field.", "HSE06's highest filled and lowest empty levels at Γ, which may be a defect's, lie 0.64, 0.56, 0.63 eV apart in the cells. It puts the six levels on each side of the gap 0.29 eV further apart, on average, than r²SCAN does.", "The cells' own indices are 4.851, 4.411, 4.470, and those cells' mean density is 5.445 g/cm³.", "These cells' mean spectrum absorbs at the index's wavelength (α is about 60,000 cm⁻¹), so that figure is the real part."]}, "run_times": ["melt and quench on a learned NEP in LAMMPS, and an anneal on PET-MAD-S 1.6, 6 runs (100 atoms): 1,029 to 1,489 s each on 4 vCPUs (AMD EPYC).", "r²SCAN+rVV10 relaxation in VASP, 5 runs (100 atoms): 427 to 947 s each on 16 vCPUs (AMD EPYC).", "r²SCAN response to a field in VASP, 2 runs (100 atoms): 2,420 to 4,039 s each on 16 vCPUs (AMD EPYC, Intel Xeon).", "r²SCAN+rVV10 force constants in VASP, 2 runs (100 atoms): 514 to 825 s each on 16 vCPUs (AMD EPYC).", "r²SCAN+rVV10 elastic constants in VASP, 5 runs (100 atoms): 837 to 1,385 s each on 16 vCPUs (AMD EPYC, Intel Xeon).", "HSE06 levels in VASP, 3 runs (100 atoms): 156 to 191 s each on 16 vCPUs (AMD EPYC, Intel Xeon).", "r²SCAN optical spectrum in VASP, 3 runs (100 atoms): 464 to 550 s each on 16 vCPUs (AMD EPYC, Intel Xeon).", "r²SCAN response to a field in VASP, with no result: 56 s on 16 vCPUs (Intel Xeon)."]}